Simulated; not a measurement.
{"material": "Mo on GaN(000-1)", "family": "contacts to nitride semiconductors", "design": {"semiconductor": "GaN", "face": "(000-1)", "contact": "Mo"}, "name": "Mo on GaN(000-1)", "semiconductor": "GaN", "semiconductor_face": "(000-1)", "contact": "Mo", "contact_structure": "bcc", "contact_space_group": "Im-3m", "spin": "none, so any magnetic order is left out", "terminating_element": null, "segregated_element": null, "method": "Periodic cells of alternating semiconductor and contact, each with two interfaces and its own orientation of the contact, which takes the strain. The learned potential PET-MAD chose each cell's endings and arrangement. Our DFT code then relaxed all but the semiconductor's middle in r²SCAN (PAW, 480 eV). A barrier joins r²SCAN's Fermi level to the bulk's HSE06 band edges through the electrostatic potential in that middle, with spin–orbit coupling in the valence edge. It is the named face's, and the interface energy is the mean of that face's and the opposite one's. The interface energy is against the bulk semiconductor and the strained contact, whose strain energy is the learned potential's, at the chemical potentials given, and against the pure element for any added atoms. A relaxation has settled once its forces are under 0.12 eV/Å and the next step promises under 0.03 eV, or once they are under 0.35 eV/Å and two steps have gained under 0.03 eV.", "check_against_measurements": {"summary": "This method failed its comparison with measurements on such contacts. Against published electron barriers of 13 contacts on GaN and AlN, it was 1.16 eV off (root mean square), though studies of n-type and p-type layers differ by more than that among themselves. Within one study, the difference between two contacts was 1.00 eV off, which is worse than the 0.42 eV of predicting none. AlGaN₂, BN, most compounds and interface energies are unchecked. That comparison came before the search was made to favour stoichiometric faces, and a rerun of most of its cases was still worse than predicting none. The calculated gaps of GaN and AlN are 3.15 and 5.61 eV, against a measured 3.43 (Liu et al., MRS Proceedings) and 6.02 (Physical Review B 82, 075208, 2010). So these values are this method's, and aren't known to be a real contact's.", "properties": {}}, "notes": ["with one cell, the barrier is that of the arrangement found, and another search could give a different one", "on this polar face the barrier is rough, as the potential's slope in the semiconductor's middle is followed in a straight line to the face", "every interface is clean and at 0 K; the search lets the outer 3 to 4 Å of each crystal mix, which for a reactive metal can take up most or all of the contact, as that may be only 11 Å thick", "the search is short and can miss the lowest arrangement, and the barriers have no image lowering or band bending", "the k-mesh is shifted to leave out the zone's centre, so states at a band's very edge aren't sampled; a negative barrier means that the Fermi level lies in the band, and its size is rough", "VASP supplied the band edges' small steps from the k-mesh to the true extrema, and the spin–orbit shift", "the search could add or remove outer atoms, so the element that meets the contact needn't be the one that usually ends this face"], "electron_barrier_eV": 1.89, "hole_barrier_eV": 1.26, "hse06_band_gap_eV": 3.15, "interface_energy_J_per_m2": 1.74, "values_are": "means over the cells", "cells_without_a_result": 0, "barrier_standard_error_eV": 0.27, "barrier_standard_error_is": "from the 0.27 eV by which such a contact's cells usually scatter", "chemical_potentials_against_the_elements_eV": {"Ga": -0.65, "N": -0.65, "Mo": 0.0}, "cells": [{"contact_face": "(110)", "contact_strains_percent": [3.3, 1.2], "area_angstrom2": 44.0, "formula": "Ga40Mo34N42", "electron_barrier_eV": 1.89, "hole_barrier_eV": 1.26, "interface_energy_J_per_m2": 1.74, "rough_electron_barrier_at_the_opposite_face_eV": -0.25, "k_mesh": [6, 4, 1], "largest_force_eV_per_angstrom": 0.051, "relaxation_settled": true, "thickest_mixed_layer_angstrom": 1.4, "contact_atoms": 34, "contact_atoms_over_3.6_angstrom_from_the_semiconductors": 13, "structure_from_the_learned_potential": {"lattice_angstrom": [[4.783, 2.761, 0.0], [-6.377, 5.523, 0.0], [0.805, -0.105, 34.291]], "species": ["Mo", "Mo", "Mo", "Mo", "Mo", "Mo", "N", "Mo", "N", "Mo", "Mo", "Mo", "Mo", "N", "N", "N", "N", "Ga", "Ga", "Ga", "Ga", "N", "Ga", "N", "N", "N", "N", "Ga", "Ga", "Ga", "Ga", "Ga", "N", "N", "N", "N", "N", "Ga", "Ga", "Ga", "Ga", "Ga", "N", "N", "N", "N", "N", "Ga", "Ga", "Ga", "Ga", "Ga", "N", "N", "N", "N", "N", "Ga", "Ga", "Ga", "Ga", "Ga", "N", "N", "N", "N", "N", "Ga", "Ga", "Ga", "Ga", "Ga", "N", "N", "N", "N", "N", "Ga", "Ga", "Ga", "Ga", "Ga", "N", "N", "N", "N", "N", "Ga", "Ga", "Ga", "Ga", "Ga", "Mo", "Mo", "Mo", "Mo", "N", "Mo", "Mo", "Mo", "Mo", "Mo", "Mo", "Mo", "Mo", "Mo", "Mo", "Mo", "Mo", "Mo", "Mo", "Mo", "Mo", "Mo", "Mo", "Mo"], "cartesian_positions_angstrom": [[2.158, 4.596, -13.543], [-0.201, 6.309, -13.503], [-0.385, 3.187, -13.495], [1.692, 1.387, -13.405], [4.098, 2.699, -13.372], [-2.635, 5.028, -13.314], [0.612, 4.772, -12.279], [-4.881, 5.038, -11.323], [-2.886, 4.879, -11.202], [-0.386, 1.509, -11.232], [1.548, 3.289, -11.168], [-0.936, 4.975, -11.048], [-2.936, 6.98, -10.999], [1.487, 1.272, -10.156], [-1.129, 6.665, -9.994], [-0.205, 3.439, -10.051], [3.2, 3.316, -9.963], [1.561, 0.973, -8.204], [-1.544, 6.498, -8.111], [-0.007, 3.628, -8.139], [3.177, 3.63, -8.085], [-3.183, 5.558, -7.562], [-3.19, 3.685, -7.792], [-0.002, 5.485, -7.486], [-1.604, 2.73, -7.48], [0.029, 0.023, -7.45], [1.574, 2.759, -7.444], [-3.193, 5.557, -5.507], [-1.582, 2.738, -5.478], [-0.017, 5.5, -5.483], [0.015, 0.01, -5.503], [1.592, 2.758, -5.502], [-4.777, 6.446, -4.878], [-3.192, 3.69, -4.927], [-1.593, 6.445, -4.895], [3.191, 3.67, -4.881], [-0.004, 3.673, -4.878], [-4.783, 6.443, -2.917], [-3.188, 3.682, -2.917], [-1.594, 6.443, -2.917], [3.188, 3.682, -2.917], [0.0, 3.682, -2.917], [-3.188, 5.522, -2.277], [-1.594, 2.761, -2.277], [0.0, 5.522, -2.277], [0.0, 0.0, -2.277], [1.594, 2.761, -2.277], [-3.188, 5.522, -0.32], [-1.594, 2.761, -0.32], [0.0, 5.522, -0.32], [0.0, 0.0, -0.32], [1.594, 2.761, -0.32], [-4.783, 6.443, 0.32], [-3.188, 3.682, 0.32], [-1.594, 6.443, 0.32], [3.188, 3.682, 0.32], [0.0, 3.682, 0.32], [-4.783, 6.443, 2.277], [-3.188, 3.682, 2.277], [-1.594, 6.443, 2.277], [3.188, 3.682, 2.277], [0.0, 3.682, 2.277], [-3.188, 5.522, 2.917], [-1.594, 2.761, 2.917], [0.0, 5.522, 2.917], [0.0, 0.0, 2.917], [1.594, 2.761, 2.917], [-3.187, 5.534, 4.865], [-1.594, 2.76, 4.858], [-0.012, 5.523, 4.867], [0.002, 0.001, 4.88], [1.607, 2.763, 4.866], [-4.776, 6.451, 5.505], [-3.193, 3.683, 5.495], [-1.597, 6.435, 5.525], [3.187, 3.698, 5.511], [0.003, 3.674, 5.508], [-3.196, 3.688, 7.419], [0.02, 3.663, 7.44], [3.261, 3.684, 7.471], [1.538, 0.894, 7.462], [-1.623, 6.506, 7.497], [-0.001, 0.009, 8.105], [-0.002, 5.496, 8.064], [1.639, 2.767, 8.086], [-3.219, 5.506, 8.096], [-1.605, 2.806, 8.113], [0.006, 5.384, 9.954], [1.948, 2.716, 9.968], [-3.438, 5.438, 9.992], [-1.681, 3.072, 10.033], [-1.561, 7.702, 11.794], [0.402, 3.361, 11.99], [-1.701, 4.982, 12.042], [-3.988, 3.678, 12.06], [-4.053, 6.783, 12.1], [0.228, 1.344, 12.144], [2.885, 4.419, 12.146], [0.246, 1.452, 14.208], [0.555, 4.726, 14.222], [-1.838, 3.321, 14.232], [-1.585, 6.54, 14.246], [-3.985, 5.147, 14.266], [2.651, 2.838, 14.271], [-1.464, 8.147, 16.457], [0.677, 6.326, 16.453], [2.797, 4.481, 16.453], [-3.854, 6.772, 16.435], [-1.714, 4.956, 16.43], [0.406, 3.103, 16.441], [-1.622, 6.546, 18.682], [0.507, 4.712, 18.622], [2.691, 2.874, 18.658], [-3.988, 5.168, 18.647], [-1.852, 3.334, 18.654], [0.314, 1.489, 18.616]]}, "structure_relaxed_in_r2scan": {"lattice_angstrom": [[4.783, 2.761, 0.0], [-6.377, 5.523, 0.0], [0.816, -0.05, 34.257]], "species": ["Mo", "Mo", "Mo", "Mo", "Mo", "Mo", "N", "Mo", "N", "Mo", "Mo", "Mo", "Mo", "N", "N", "N", "N", "Ga", "Ga", "Ga", "Ga", "N", "Ga", "N", "N", "N", "N", "Ga", "Ga", "Ga", "Ga", "Ga", "N", "N", "N", "N", "N", "Ga", "Ga", "Ga", "Ga", "Ga", "N", "N", "N", "N", "N", "Ga", "Ga", "Ga", "Ga", "Ga", "N", "N", "N", "N", "N", "Ga", "Ga", "Ga", "Ga", "Ga", "N", "N", "N", "N", "N", "Ga", "Ga", "Ga", "Ga", "Ga", "N", "N", "N", "N", "N", "Ga", "Ga", "Ga", "Ga", "Ga", "N", "N", "N", "N", "N", "Ga", "Ga", "Ga", "Ga", "Ga", "Mo", "Mo", "Mo", "Mo", "N", "Mo", "Mo", "Mo", "Mo", "Mo", "Mo", "Mo", "Mo", "Mo", "Mo", "Mo", "Mo", "Mo", "Mo", "Mo", "Mo", "Mo", "Mo", "Mo"], "cartesian_positions_angstrom": [[2.137, 4.533, -13.578], [-0.192, 6.243, -13.498], [-0.377, 3.098, -13.522], [1.733, 1.28, -13.436], [4.111, 2.651, -13.4], [-2.616, 4.935, -13.341], [0.556, 4.643, -12.356], [-4.802, 4.956, -11.279], [-2.847, 4.858, -11.215], [-0.34, 1.476, -11.285], [1.573, 3.269, -11.238], [-0.915, 5.002, -11.054], [-2.95, 6.999, -10.997], [1.506, 1.189, -10.141], [-1.186, 6.638, -9.943], [-0.126, 3.479, -10.064], [3.181, 3.359, -9.981], [1.556, 0.98, -8.208], [-1.557, 6.505, -8.084], [-0.006, 3.643, -8.163], [3.173, 3.641, -8.113], [-3.192, 5.562, -7.532], [-3.197, 3.695, -7.865], [-0.001, 5.496, -7.469], [-1.608, 2.746, -7.484], [0.02, 0.039, -7.441], [1.572, 2.77, -7.444], [-3.197, 5.554, -5.515], [-1.588, 2.749, -5.499], [-0.012, 5.507, -5.491], [0.011, 0.02, -5.507], [1.59, 2.764, -5.513], [-4.777, 6.453, -4.869], [-3.192, 3.693, -4.904], [-1.596, 6.45, -4.887], [3.187, 3.682, -4.873], [-0.007, 3.678, -4.872], [-4.783, 6.443, -2.917], [-3.188, 3.682, -2.917], [-1.594, 6.443, -2.917], [3.188, 3.682, -2.917], [0.0, 3.682, -2.917], [-3.188, 5.522, -2.277], [-1.594, 2.761, -2.277], [0.0, 5.522, -2.277], [0.0, 0.0, -2.277], [1.594, 2.761, -2.277], [-3.188, 5.522, -0.32], [-1.594, 2.761, -0.32], [0.0, 5.522, -0.32], [0.0, 0.0, -0.32], [1.594, 2.761, -0.32], [-4.783, 6.443, 0.32], [-3.188, 3.682, 0.32], [-1.594, 6.443, 0.32], [3.188, 3.682, 0.32], [0.0, 3.682, 0.32], [-4.783, 6.443, 2.277], [-3.188, 3.682, 2.277], [-1.594, 6.443, 2.277], [3.188, 3.682, 2.277], [0.0, 3.682, 2.277], [-3.188, 5.522, 2.917], [-1.594, 2.761, 2.917], [0.0, 5.522, 2.917], [0.0, 0.0, 2.917], [1.594, 2.761, 2.917], [-3.196, 5.535, 4.877], [-1.598, 2.766, 4.873], [-0.016, 5.523, 4.881], [-0.003, 0.006, 4.896], [1.6, 2.765, 4.88], [-4.782, 6.455, 5.501], [-3.199, 3.686, 5.488], [-1.604, 6.438, 5.507], [3.18, 3.703, 5.5], [-0.0, 3.677, 5.509], [-3.207, 3.697, 7.429], [0.014, 3.671, 7.463], [3.242, 3.697, 7.478], [1.538, 0.909, 7.486], [-1.635, 6.505, 7.494], [-0.014, 0.013, 8.072], [-0.017, 5.514, 8.056], [1.63, 2.777, 8.102], [-3.225, 5.515, 8.092], [-1.614, 2.812, 8.108], [-0.078, 5.425, 9.955], [2.03, 2.742, 9.99], [-3.402, 5.431, 10.012], [-1.689, 3.05, 10.04], [-1.559, 7.689, 11.81], [0.441, 3.371, 12.026], [-1.68, 4.925, 12.04], [-3.968, 3.66, 12.066], [-4.061, 6.778, 12.118], [0.24, 1.348, 12.124], [2.934, 4.395, 12.141], [0.271, 1.452, 14.214], [0.573, 4.682, 14.239], [-1.817, 3.303, 14.26], [-1.554, 6.506, 14.267], [-3.961, 5.109, 14.253], [2.679, 2.803, 14.261], [-1.438, 8.118, 16.422], [0.698, 6.291, 16.434], [2.829, 4.45, 16.43], [-3.833, 6.75, 16.414], [-1.71, 4.917, 16.427], [0.431, 3.058, 16.433], [-1.583, 6.517, 18.644], [0.534, 4.682, 18.568], [2.7, 2.835, 18.613], [-3.969, 5.141, 18.613], [-1.851, 3.318, 18.602], [0.327, 1.431, 18.585]]}}], "notes_on_the_results": {"known_limit": "This design's search didn't favour stoichiometric faces.", "notes": ["the chemical potentials given are in the middle of the range that the two crystals allow; the search could add or remove atoms at those, as if from a reservoir, and the interface energy includes what that gained; had the two crystals been their only source, with pure elements left over, the same cells would give about 2.0 J/m², or less if those elements reacted in turn"]}, "run_times": ["structure search with the learned potential PET-MAD (116 atoms): 418 s on 16 vCPUs (AMD EPYC).", "r²SCAN relaxation in our DFT code (116 atoms): 195 s on 16 vCPUs (AMD EPYC).", "r²SCAN single point in our DFT code (116 atoms): 292 s on 16 vCPUs (AMD EPYC)."]}